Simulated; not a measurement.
{"formula": "K2PtF6", "space_group": "P-3m1", "property": "band gap", "method": {"name": "HSE06, without phonons or spin–orbit coupling, but for the values that name the coupling", "program": "dft", "known_error": "We have no test on such crystals, and in our tests on nine compounds of Pd, Pt or Ir without moments, none an oxide, fluoride or chloride, HSE06 missed the measured gap by 0.3 eV on average, either way."}, "notes": ["If this gap lies between the filled and the empty d levels of Pt, excitations within that shell can absorb light far below it.", "The change that spin–orbit coupling makes to the gap is from HSE06 made self-consistent with it."], "caution": "The crystal's structure or ground state is in some doubt; see the notes after the results.", "structure": {"cell": {"a": 5.771, "c": 4.57}, "sites": [["K", "2d", "1/3", "2/3", 0.284], ["Pt", "1a", 0, 0, 0], ["F", "6i", 0.1646, 0.8354, 0.7724]], "relaxed_in": "r²SCAN", "starting_structure": "a measured one from the Crystallography Open Database"}, "values": {"band_gap_eV": 4.86, "gap_type": "indirect, but nearly direct", "valence_top_at": "M", "conduction_bottom_at": "L", "least_direct_gap_eV": 4.87, "least_direct_gap_at": "L", "band_gap_with_spin_orbit_eV": 4.67, "gap_type_with_spin_orbit": "direct, or nearly so", "least_direct_gap_with_spin_orbit_eV": 4.67}, "ground_state": {"method": "r²SCAN", "program": "dft", "energy_above_hull_meV_per_atom": 0, "band_gap_eV": 3.17, "band_gap_with_spin_orbit_eV": 2.97, "magnetic_order": "none"}, "notes_on_the_results": {"notes": ["The remaining notes are on the crystal's structure and ground state.", "Only estimates put some other structures of this formula higher, so one may still be lower. They rest partly on a stored DFT result in the DFT code's r²SCAN+rVV10, shifted by a fit to the scale of the DFT code's r²SCAN, and partly on a structure that a learned potential relaxed, and DFT didn't."]}, "run_times": {"this_property": ["HSE06 single point with band energies, 2 runs (9 atoms): 9 s (36 k-points, bands at 2 k-points) and 11 s (48 k-points, bands at 1 k-point) on 16 vCPUs (AMD EPYC).", "HSE06+SOC single point with band energies (9 atoms, 36 k-points, bands at 2 k-points): 52 s on 16 vCPUs (AMD EPYC).", "Together these used 19 vCPU-minutes."]}}